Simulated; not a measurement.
{"material": "amorphous Ti₀.₇Al₀.₃O₁.₁₃N₀.₄₈ on GaN", "family": "amorphous insulators on GaN and silicon carbide", "design": {"channel": "GaN", "host": "Ti", "guest": "Al", "share": 0.3, "nitrogen": 0.3}, "what": "one cell of amorphous Ti₀.₇Al₀.₃O₁.₁₃N₀.₄₈", "formula": "Al13Ti30N21O48", "method": "Quenched from the melt with the learned potential PET-MAD, which also gave the vibrations, and relaxed with its cell in r²SCAN (our DFT code). The gap with vibrations is from one snapshot, so its difference from the gap at rest is noisy. A gap is at Γ. It passes over one filled level for every 20 anions, and up to as many empty ones that are spread over fewer than ten atoms. The optical permittivity is from r²SCAN in VASP.", "check_against_measurements": {"summary": "Barriers for holes were compared with 18 photoemission values from three groups, mostly of simple oxides on GaN. A change of insulator within one group's values was 0.63 eV off, against 1.03 eV for predicting no change, but among the metal oxides alone it was hardly better than predicting no change. Barriers for electrons failed the same check (1.6 eV off, no better than no change), and oxynitrides, the interface's own dipole and the other properties are unchecked.", "properties": {"barrier for holes": {"bar": "missed, with an error in a change of 0.63 eV, where 0.5 was allowed and predicting no change gives 1.03", "least_change_taken_as_resolved": "0.65 eV"}}, "failed": {"barrier for electrons": "an error in a change of 1.63 eV, against a bar of 0.50 and 1.60 for predicting no change"}}, "known_limit": "Against 12 measured cases on GaN and SiC, ten of this method's conduction edges were within about 0.8 eV, as often high as low. MgO's was about 3 eV too low, and that of an oxide of Al and Ti 1.5 eV too high. So a change in the barrier for electrons between insulators was no better than predicting none.", "caveats": ["By our own rule, a cell is partly crystallised if its cations' strongest Bragg peak is over half a perfect crystal's. Glassy ones have 0.15 to 0.4 of it, and some lie between.", "The hybrid's gaps of these glasses can miss those of real films by about 2 eV either way. Silica's is 9.9 eV against a measured 8.9 (Afanas'ev and Stesmans, 2000), and MgO's barriers on GaN are 2.3 eV for holes and 0.1 for electrons, against a measured 1.2 and 2.8 (Supardan and colleagues, 2019)."], "quench_ps": 14.4, "partly_crystallised": false, "gap_ev": {"r2scan": 2.457, "hse06": 3.43, "dielectric_dependent_pbe0": 3.68, "dielectric_dependent_pbe0_with_vibrations": 3.708}, "cations": {"Al": {"anions_around": 4.462, "median_bond_angstrom": 1.837}, "Ti": {"anions_around": 5.333, "median_bond_angstrom": 1.947}}, "largest_force_left_ev_angstrom": 0.027, "structure_from_learned_potential": {"lattice_angstrom": [[11.038, 0.0, 0.0], [0.0, 11.038, 0.0], [0.0, 0.0, 11.038]], "sites_fractional": [["O", 0.4803, 0.3612, 0.1308], ["Al", 0.1104, 0.7544, 0.1583], ["Al", 0.2531, 0.0159, 0.6934], ["Al", 0.1498, 0.2166, 0.5962], ["Ti", 0.2706, 0.3474, 0.8142], ["O", 0.6571, 0.1491, 0.3348], ["O", 0.8837, 0.6384, 0.2051], ["N", 0.2185, 0.992, 0.8797], ["Ti", 0.5614, 0.5731, 0.4141], ["N", 0.3926, 0.5978, 0.3353], ["O", 0.2124, 0.1816, 0.7481], ["Ti", 0.2563, 0.668, 0.415], ["Ti", 0.5066, 0.1905, 0.2472], ["O", 0.6918, 0.4772, 0.4599], ["N", 0.4673, 0.5883, 0.0535], ["O", 0.8762, 0.4587, 0.0447], ["O", 0.887, 0.3002, 0.8743], ["O", 0.5209, 0.8568, 0.6635], ["O", 0.0524, 0.6565, 0.0386], ["Al", 0.6678, 0.8026, 0.5927], ["Ti", 0.2609, 0.8325, 0.9137], ["Ti", 0.566, 0.9145, 0.8303], ["Al", 0.1752, 0.2156, 0.3658], ["Al", 0.873, 0.9087, 0.2923], ["O", 0.055, 0.2719, 0.4622], ["O", 0.2223, 0.3073, 0.2407], ["Ti", 0.7684, 0.111, 0.2083], ["N", 0.0302, 0.8538, 0.271], ["O", 0.621, 0.1459, 0.114], ["Al", 0.2472, 0.211, 0.111], ["O", 0.461, 0.8498, 0.2017], ["Ti", 0.3523, 0.3957, 0.4366], ["O", 0.8618, 0.7931, 0.9444], ["O", 0.4437, 0.0546, 0.3618], ["N", 0.4982, 0.6153, 0.7721], ["O", 0.8671, 0.2187, 0.1218], ["Ti", 0.8837, 0.6308, 0.0008], ["N", 0.4261, 0.812, 0.8706], ["Ti", 0.829, 0.1535, 0.7955], ["O", 0.6517, 0.3502, 0.9724], ["Ti", 0.7594, 0.4471, 0.8723], ["O", 0.2604, 0.8531, 0.6999], ["Ti", 0.4629, 0.6817, 0.2034], ["Ti", 0.5473, 0.6725, 0.9287], ["O", 0.2948, 0.6709, 0.5799], ["O", 0.9917, 0.0801, 0.8067], ["O", 0.3078, 0.5002, 0.8816], ["N", 0.4671, 0.3009, 0.3589], ["Ti", 0.511, 0.176, 0.7174], ["Ti", 0.9622, 0.3169, 0.0426], ["N", 0.5109, 0.0749, 0.8607], ["O", 0.1814, 0.6944, 0.8446], ["N", 0.7912, 0.9538, 0.1587], ["O", 0.0901, 0.431, 0.8948], ["O", 0.0149, 0.4033, 0.2041], ["Ti", 0.9671, 0.6991, 0.3715], ["Ti", 0.8708, 0.484, 0.2509], ["O", 0.8457, 0.0844, 0.63], ["O", 0.5829, 0.1678, 0.5584], ["N", 0.7574, 0.0557, 0.9152], ["N", 0.9884, 0.8333, 0.7037], ["O", 0.7222, 0.852, 0.7464], ["N", 0.2734, 0.8453, 0.3633], ["O", 0.1305, 0.3658, 0.6699], ["Ti", 0.6289, 0.1655, 0.9468], ["O", 0.0883, 0.7572, 0.4887], ["O", 0.3922, 0.0753, 0.6329], ["Ti", 0.6202, 0.4668, 0.0994], ["Ti", 0.521, 0.466, 0.6958], ["Ti", 0.3542, 0.9592, 0.2583], ["N", 0.1228, 0.0389, 0.5765], ["O", 0.2348, 0.8173, 0.0794], ["N", 0.2964, 0.283, 0.9663], ["O", 0.9109, 0.4088, 0.6345], ["O", 0.8387, 0.7907, 0.3963], ["O", 0.5791, 0.7029, 0.4996], ["Al", 0.4304, 0.1535, 0.4879], ["Ti", 0.7297, 0.0835, 0.4873], ["Ti", 0.8594, 0.7492, 0.7664], ["Ti", 0.7911, 0.5146, 0.5823], ["O", 0.7885, 0.6819, 0.617], ["N", 0.1926, 0.4805, 0.4176], ["O", 0.0972, 0.1892, 0.0477], ["Ti", 0.1267, 0.7326, 0.6648], ["N", 0.6889, 0.4631, 0.7181], ["N", 0.9309, 0.5277, 0.417], ["O", 0.1793, 0.0649, 0.3139], ["O", 0.6069, 0.6211, 0.2501], ["O", 0.4619, 0.4792, 0.5381], ["N", 0.6948, 0.5825, 0.9749], ["Ti", 0.3626, 0.4353, 0.034], ["Al", 0.7681, 0.9096, 0.0046], ["Al", 0.9859, 0.9975, 0.6625], ["Ti", 0.133, 0.9248, 0.4009], ["N", 0.285, 0.2443, 0.4932], ["O", 0.7208, 0.4163, 0.2192], ["O", 0.6852, 0.9373, 0.505], ["O", 0.8561, 0.0557, 0.3643], ["N", 0.8964, 0.5775, 0.8374], ["O", 0.6751, 0.2207, 0.7764], ["Al", 0.1616, 0.5665, 0.95], ["Al", 0.011, 0.46, 0.7557], ["N", 0.4322, 0.3249, 0.7443], ["O", 0.3629, 0.1105, 0.1572], ["Al", 0.1569, 0.4717, 0.246], ["Ti", 0.1333, 0.1238, 0.8901], ["Ti", 0.406, 0.7453, 0.6996], ["Ti", 0.0521, 0.4412, 0.5093], ["O", 0.2257, 0.5037, 0.0991], ["O", 0.0664, 0.5801, 0.6528], ["O", 0.6278, 0.8345, 0.9683], ["O", 0.1338, 0.6395, 0.271]]}, "structure_after_r2scan": {"lattice_angstrom": [[11.42, -0.023, -0.233], [-0.023, 10.759, -0.258], [-0.233, -0.258, 10.96]], "sites_fractional": [["O", 0.4824, 0.36, 0.1072], ["Al", 0.1151, 0.7683, 0.1651], ["Al", 0.2485, 0.0154, 0.6941], ["Al", 0.1547, 0.2183, 0.583], ["Ti", 0.2702, 0.3529, 0.8031], ["O", 0.6482, 0.1445, 0.3433], ["O", 0.8896, 0.6473, 0.2018], ["N", 0.2162, 0.001, 0.8775], ["Ti", 0.5657, 0.5441, 0.4138], ["N", 0.3896, 0.5883, 0.335], ["O", 0.2133, 0.1835, 0.7369], ["Ti", 0.261, 0.6669, 0.4149], ["Ti", 0.5024, 0.1834, 0.2468], ["O", 0.6955, 0.4564, 0.4656], ["N", 0.4672, 0.593, 0.0552], ["O", 0.8811, 0.4623, 0.0411], ["O", 0.8804, 0.2948, 0.8829], ["O", 0.5162, 0.8455, 0.6659], ["O", 0.0567, 0.6671, 0.0393], ["Al", 0.6604, 0.7951, 0.5963], ["Ti", 0.2647, 0.8436, 0.9226], ["Ti", 0.5621, 0.9105, 0.8336], ["Al", 0.18, 0.2191, 0.3537], ["Al", 0.8748, 0.9143, 0.304], ["O", 0.0643, 0.2705, 0.4484], ["O", 0.2288, 0.3128, 0.2349], ["Ti", 0.763, 0.1147, 0.2223], ["N", 0.027, 0.8621, 0.2753], ["O", 0.6209, 0.1468, 0.1213], ["Al", 0.2484, 0.2112, 0.1026], ["O", 0.4583, 0.8462, 0.1998], ["Ti", 0.3551, 0.3948, 0.4245], ["O", 0.8608, 0.7974, 0.949], ["O", 0.4361, 0.0554, 0.3538], ["N", 0.4979, 0.6109, 0.7762], ["O", 0.8677, 0.2187, 0.1379], ["Ti", 0.8953, 0.6365, 0.0037], ["N", 0.422, 0.8151, 0.8758], ["Ti", 0.825, 0.1463, 0.799], ["O", 0.6621, 0.3453, 0.9751], ["Ti", 0.7617, 0.4446, 0.8839], ["O", 0.2565, 0.8505, 0.6986], ["Ti", 0.4632, 0.6765, 0.2145], ["Ti", 0.5501, 0.6729, 0.9366], ["O", 0.3045, 0.6617, 0.5776], ["O", 0.9945, 0.095, 0.7984], ["O", 0.3049, 0.5079, 0.8803], ["N", 0.4722, 0.3211, 0.3373], ["Ti", 0.5093, 0.1709, 0.7232], ["Ti", 0.9598, 0.3045, 0.0504], ["N", 0.5147, 0.0739, 0.8663], ["O", 0.1813, 0.7058, 0.8547], ["N", 0.7871, 0.9538, 0.1708], ["O", 0.0905, 0.4385, 0.8841], ["O", 0.0228, 0.4037, 0.1933], ["Ti", 0.9744, 0.7014, 0.3703], ["Ti", 0.8779, 0.4861, 0.2387], ["O", 0.8392, 0.0776, 0.6298], ["O", 0.5666, 0.1609, 0.5606], ["N", 0.7636, 0.0568, 0.926], ["N", 0.9832, 0.8384, 0.7046], ["O", 0.7165, 0.8509, 0.7508], ["N", 0.2732, 0.8457, 0.3605], ["O", 0.1378, 0.372, 0.6602], ["Ti", 0.6372, 0.166, 0.9549], ["O", 0.0992, 0.7633, 0.4902], ["O", 0.3849, 0.0649, 0.6366], ["Ti", 0.6178, 0.4699, 0.1034], ["Ti", 0.5266, 0.4589, 0.6975], ["Ti", 0.3421, 0.95, 0.2444], ["N", 0.1186, 0.0358, 0.5699], ["O", 0.2334, 0.8434, 0.0935], ["N", 0.2814, 0.2834, 0.9564], ["O", 0.9161, 0.4048, 0.6275], ["O", 0.8558, 0.7975, 0.4093], ["O", 0.5827, 0.682, 0.4997], ["Al", 0.4185, 0.1328, 0.4952], ["Ti", 0.7155, 0.0781, 0.4923], ["Ti", 0.8563, 0.753, 0.7679], ["Ti", 0.7862, 0.5017, 0.5974], ["O", 0.7835, 0.677, 0.6199], ["N", 0.1927, 0.4824, 0.4142], ["O", 0.0953, 0.1895, 0.046], ["Ti", 0.1174, 0.7459, 0.6651], ["N", 0.6913, 0.4515, 0.7244], ["N", 0.9396, 0.5277, 0.404], ["O", 0.182, 0.0631, 0.304], ["O", 0.6018, 0.6039, 0.2557], ["O", 0.4644, 0.4672, 0.5393], ["N", 0.6918, 0.5811, 0.9832], ["Ti", 0.3609, 0.4419, 0.0304], ["Al", 0.7664, 0.911, 0.0115], ["Al", 0.9827, 0.0037, 0.6546], ["Ti", 0.1376, 0.932, 0.4013], ["N", 0.2912, 0.241, 0.4847], ["O", 0.73, 0.4199, 0.2145], ["O", 0.6729, 0.927, 0.5039], ["O", 0.8454, 0.0628, 0.3791], ["N", 0.8947, 0.5821, 0.8338], ["O", 0.674, 0.2066, 0.775], ["Al", 0.1624, 0.5725, 0.9509], ["Al", 0.0131, 0.469, 0.7475], ["N", 0.4352, 0.3249, 0.7537], ["O", 0.3589, 0.1083, 0.1483], ["Al", 0.1595, 0.4768, 0.2389], ["Ti", 0.1366, 0.1402, 0.8825], ["Ti", 0.4012, 0.7382, 0.7045], ["Ti", 0.0584, 0.4461, 0.5002], ["O", 0.2291, 0.5133, 0.0975], ["O", 0.0642, 0.586, 0.6473], ["O", 0.6287, 0.8361, 0.9729], ["O", 0.1356, 0.6459, 0.2695]]}, "run_times": ["r²SCAN and HSE06 on the channel's crystal in our DFT code (4 atoms): 11 s on 16 vCPUs (Intel Xeon).", "melt, quench and vibrations of the glass with PET-MAD, 6 runs (112 atoms): 1,492 to 2,085 s each on 4 vCPUs (AMD EPYC, Intel Xeon).", "r²SCAN relaxation of the glass in our DFT code, 6 runs (112 atoms): 224 to 932 s each on 16 vCPUs (Intel Xeon).", "levels of the glass in our DFT code, once with HSE06 and twice with dielectric-dependent PBE0, 6 runs (112 atoms): 419 to 773 s each on 16 vCPUs (Intel Xeon).", "melt and quench of the insulator on the channel with PET-MAD, 10 runs (296 atoms): 1,299 to 1,741 s each on 16 vCPUs (AMD EPYC).", "r²SCAN relaxation of the stack in our DFT code, 10 runs (386 atoms): 446 to 1,219 s each on 16 vCPUs (Intel Xeon)."]}